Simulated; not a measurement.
{"property": "charge levels of a point defect", "host": "silicon", "formula": "Si", "space_group": "Fd-3m", "defect": "an interstitial H", "symbol": "H_i", "method": "The defects' values and the gaps are calculated by DFT, and not measured. The main ones are the hybrid HSE06's, with r²SCAN's beside them where those were obtained. The program is the DFT code, a plane-wave PAW code, at 420 eV, with one mean-value k-point in each supercell. In every functional the cell is held at r²SCAN's lattice, and the host's sites and the distances between them are r²SCAN's. At each charge r²SCAN relaxed many starts in the small cell (sites, bonds made or broken, spins and random moves), and the best of those in the main cell. HSE06 then relaxed the best few at the charges that might be stable, with further starts where a carrier might settle on one atom. In the main cell the lowest states' energies add r²SCAN's change from that k-point to a 2×2×2 mesh. Charged cells have Kumagai and Oba's correction (Phys. Rev. B 89, 195205), by our own code, with the static permittivity. Band edges are the perfect crystal's in the same functional, a hybrid's from a coarse mesh plus r²SCAN's change to a fine one, and they aren't shifted to the measured gap. As a check of the size, r²SCAN's lowest structures were relaxed again in the large cell. There is no spin–orbit coupling, dispersion term or vibrational energy. Each run's spin is collinear and fixed. Open shells with no net spin were tried only on dangling bonds in a covalent crystal, or where some moments had turned over by themselves. Holes on separate anions were mostly tried only with parallel spins, so their net spin is undecided.", "known_error": "Against 60 measured levels of pairs, most of them in Si and none a deep one in an oxide, this method's HSE06 missed by 0.09 eV on average and by at most 0.42, so close levels or spins may be in the wrong order, and 14 of the 60 came out metastable or at or beyond a band's edge. Against 18 measured binding energies HSE06 missed by 0.21 eV on average and by at most 0.74, nearly always binding too strongly. Other functionals' values weren't checked against measurements. Levels in wide-gap oxides and nitrides are probably less sure, since they move with the share of exact exchange. The large cell moved about 95% of r²SCAN's levels and bindings by 0.09 eV or less, though it tends to move a layered host's further. Searching 61 defects again, with three times the random moves, found a lower state in HSE06 for 5 of them, by 0.2 to 0.5 eV, and at 7 of 183 stable charges.", "definitions": "Each charge has the lowest sites, shape and spin that were found for it, so a level may join states on unlike sites. Levels are thermodynamic. Stable charges, structures and unlabelled values are HSE06's. A level at or just beyond an edge is of a localised state, and may lie inside the real gap, above all where HSE06's is too narrow. Another functional's values are for the same charges, from its own valence band, and may lie outside its own gap. They're left out where no such state was obtained in it, or its lowest isn't counted. A state isn't counted if a carrier has over 30% of its weight spread on the far half of the atoms, so shallow, hydrogen-like levels are missing, and such a donor or acceptor shows as charged across the gap. Nor is one in which the host breaks down at an extreme charge, by joining its anions with more holes than the parts bring or by further atoms leaving their sites, though most that have a milder charge's shape do count, as do most pairs with v_O at +2. Such states weren't searched in full. A state's energy is its cell's less the perfect cell's, with its electrons exchanged at the valence band's top and no reservoir for its atoms. Its nearest atoms are in Å from its middle. An atom's moment is the spin in its share of the cell, which can be a neighbour's dangling bond's. A small v is a vacancy.", "notes_with_values_in_HSE06_unless_they_name_another_method": [], "band_gap_eV": {"HSE06": 1.14, "r2SCAN": 0.77}, "stable_charges_in_HSE06": [1, -1], "charge_transition_levels": [{"transition": "(+1/-1)", "above_valence_band_eV": {"HSE06": 0.8, "r2SCAN": 0.56, "r2SCAN_in_the_large_cell": 0.56}, "below_conduction_band_in_HSE06_eV": 0.35}], "levels_of_metastable_charges_between": [{"transition": "(+1/0)", "above_valence_band_eV": {"HSE06": 0.95, "r2SCAN": 0.62, "r2SCAN_in_the_large_cell": 0.59}, "below_conduction_band_in_HSE06_eV": 0.2}, {"transition": "(0/-1)", "above_valence_band_eV": {"HSE06": 0.64, "r2SCAN": 0.5, "r2SCAN_in_the_large_cell": 0.52}, "below_conduction_band_in_HSE06_eV": 0.5}], "states": [{"method": "HSE06, with r²SCAN's change to the finer mesh in its energy", "charge": 1, "stable_for_fermi_levels_eV": [0.0, 0.8], "net_spin_μB": 0, "structure": "One H lies between the sites, with 2 Si at 1.58 to 1.59 Å. Of the host's other atoms, these have drawn apart: Si–Si from 2.36 to 3.17 Å.", "energy_eV": {"HSE06": -15.041}, "of_which_Kumagai_Oba_correction_eV": 0.111, "nearest_atoms": ["H 0.00 0.00 0.00", "Si -0.92 -0.91 -0.91", "Si 0.92 0.92 0.91", "Si 2.10 -0.70 2.10", "Si 0.70 -2.10 -2.11", "Si -0.71 2.11 2.10", "Si -2.11 -2.10 0.70", "Si -2.11 0.71 -2.11", "Si 2.10 2.11 -0.71"]}, {"method": "HSE06, with r²SCAN's change to the finer mesh in its energy", "charge": 0, "stable_for_fermi_levels_eV": null, "net_spin_μB": 1, "structure": "One H lies between the sites, with 2 Si at 1.62 to 1.63 Å. Of the host's other atoms, these have drawn apart: Si–Si from 2.36 to 3.24 Å. Its largest moments, in μB, are 0.17 on Si and 0.17 on Si.", "energy_eV": {"HSE06": -14.093}, "of_which_Kumagai_Oba_correction_eV": 0}, {"method": "HSE06, with r²SCAN's change to the finer mesh in its energy", "charge": -1, "stable_for_fermi_levels_eV": [0.8, 1.14], "net_spin_μB": 0, "structure": "One H lies between the sites, with 1 Si at 1.71 Å.", "energy_eV": {"HSE06": -13.45}, "of_which_Kumagai_Oba_correction_eV": 0.096, "nearest_atoms": ["H 0.00 0.00 0.00", "Si 0.99 0.99 -0.99", "Si -1.52 1.19 1.52", "Si 1.20 -1.53 1.52", "Si -1.52 -1.53 -1.20", "Si -0.20 2.61 0.20", "Si 2.61 -0.20 0.20", "Si -0.20 -0.20 -2.62", "Si -0.16 -0.17 2.88", "Si -2.88 -0.17 0.16", "Si -0.16 -2.88 0.16"], "next_state_found": {"method": "HSE06", "higher_by_eV": {"HSE06": 0.6}, "net_spin_μB": 0, "structure": "One H lies between the sites, with 2 Si at 1.63 to 1.64 Å. Of the host's other atoms, these have drawn apart: Si–Si from 2.36 to 3.27 Å."}}], "search": {"charges_tried": [-3, -2, -1, 0, 1, 2, 3], "r2SCAN_relaxations_in_the_small_cell": 309, "r2SCAN_relaxations_in_the_main_cell": 13, "HSE06_relaxations": 5}, "host_crystal": {"lattice": "relaxed in r²SCAN", "primitive_cell_Å": ["0.0000 2.7221 -2.7221", "-2.7221 -2.7221 0.0000", "0.0000 2.7221 2.7221"], "atoms_Å": ["Si -2.0415 0.6805 -2.0416", "Si -0.6805 2.0416 2.0416"], "static_permittivity_in_r2SCAN_xx_yy_zz": [11.7, 11.7, 11.7], "supercells": {"small": {"atoms": 64, "nearest_image_Å": 10.9}, "main": {"atoms": 216, "nearest_image_Å": 16.3, "matrix": [[-3, -6, -3], [-3, 0, 3], [-3, 0, -3]], "k_point": [0.23, -0.23, -0.25]}, "large": {"atoms": 512, "nearest_image_Å": 21.8}}}, "run_times": ["search of many r²SCAN relaxations, four at a time, in the small cell, 7 runs (65 atoms): 248 to 807 s each on 16 vCPUs (AMD EPYC).", "r²SCAN relaxation, in the main cell, 14 runs: 70 to 637 s each on 8 vCPUs (AMD EPYC).", "HSE06 band edges, in the primitive cell (2 atoms): 7 s on 32 vCPUs (AMD EPYC).", "r²SCAN band edges, in the primitive cell, 2 runs (2 atoms): 6 to 14 s each on 32 vCPUs (AMD EPYC).", "HSE06 relaxation, in the main cell, 6 runs: 7 to 16 s each on one H100.", "r²SCAN single point, in the main cell on 2×2×2 k-points, 9 runs: 87 to 242 s each on 16 vCPUs (AMD EPYC).", "r²SCAN single point, in the main cell, 4 runs: 57 to 186 s each on 8 vCPUs (AMD EPYC).", "r²SCAN relaxation, in the large cell: 113 s on 32 vCPUs (AMD EPYC).", "r²SCAN relaxation, in the large cell, 3 runs: 8 to 14 s each on one H100."]}